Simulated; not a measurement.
{"formula": "CuRhGeS4", "space_group": "Imma", "property": "phonon spectrum", "method": {"name": "harmonic phonons by finite displacements in r²SCAN", "program": "The DFT code for the forces and phonopy 4.13 for the interpolation, with our own scripts for the force constants and sums", "known_error": "In our tests of r²SCAN on insulators without moments, the highest optical frequency at Γ, without any longitudinal shift, was typically 1.3% from the measured one (91 crystals) and the entropy at 298 K 1.2% (62), with nine in ten within about 6 and 4%, but one soft polar mode was 30% too low."}, "notes": ["The force constants are from frozen waves at 5 distinct wavevectors, on a superlattice that is at least 13 Å across.", "The LO–TO splitting is from Born charges and ε∞ found by perturbation theory with r²SCAN.", "The sums over the modes are given whether or not the crystal survives to each temperature, and leave out anharmonicity and thermal expansion.", "An instability between the calculated wavevectors could be missed, as could a weak one to a uniform strain.", "The Debye temperature is that of a Debye spectrum with the same mean frequency, and can lie far from the usual one, which rests on the sound waves.", "The dispersion's lines are in the reciprocal axes of the conventional cell, and run from Γ up to the wave that doubles the primitive cell. A point with * is interpolated, which is least sure for the lowest branches, and can make a real mode imaginary. At ζ = 0 the longitudinal modes have their shift for that direction.", "Wavevectors q are in the reciprocal axes of the conventional cell.", "The remaining notes are on the crystal's structure and ground state.", "r²SCAN puts Cu's and Ag's filled d levels too high, so such a compound's gap is typically 0.6 to 1.1 eV too narrow, and can close."], "values": {"has_imaginary_modes": false, "highest_frequency_cm-1": 406, "optical_frequencies_at_gamma_cm-1": [100, 107, 116, 117, 118, 121, 123, 125, 131, 173, 186, 207, 214, 214, 231, 257, 263, 267, 280, 292, 294, 298, 300, 301, 304, 309, 311, 312, 319, 326, 335, 342, 348, 353, 361, 371, 371, 398, 406], "frequencies_at_zone_boundary_cm-1": {"q = (0, 1/2, 1/2)": [70, 77, 98, 99, 100, 115, 118, 119, 124, 131, 160, 162, 166, 176, 191, 196, 197, 236, 237, 250, 283, 294, 294, 296, 297, 297, 305, 312, 318, 319, 322, 327, 334, 340, 341, 344, 345, 355, 362, 374, 387, 396], "q = (1/2, 0, 1/2)": [70, 72, 91, 99, 118, 118, 121, 123, 124, 152, 153, 157, 163, 181, 188, 196, 207, 244, 253, 267, 279, 285, 293, 296, 301, 302, 304, 308, 313, 315, 319, 326, 327, 329, 332, 347, 348, 351, 352, 381, 384, 393], "q = (0, 0, 1)": [87, 93, 97, 110, 111, 118, 119, 121, 123, 162, 163, 166, 166, 167, 179, 187, 217, 233, 241, 258, 279, 296, 300, 304, 304, 306, 307, 311, 316, 318, 320, 324, 331, 333, 335, 340, 346, 353, 356, 372, 376, 382], "q = (1/2, 1/2, 0)": [91, 91, 102, 102, 116, 116, 124, 124, 151, 151, 158, 158, 164, 164, 174, 174, 217, 217, 261, 261, 282, 282, 296, 296, 305, 305, 309, 309, 314, 314, 325, 325, 330, 330, 340, 340, 354, 354, 363, 363, 385, 385]}, "dispersion_cm-1": {"(ζ, 0, 0)": {"ζ = 0": [0, 0, 0, 100, 116, 116, 117, 118, 121, 124, 125, 131, 173, 186, 214, 214, 216, 231, 263, 267, 271, 280, 292, 294, 298, 300, 301, 304, 309, 311, 319, 319, 326, 335, 342, 348, 353, 361, 371, 372, 398, 406], "ζ = 1/2*": [65, 80, 93, 112, 118, 118, 121, 129, 129, 135, 140, 156, 160, 182, 195, 200, 207, 243, 256, 263, 276, 289, 295, 296, 301, 304, 306, 307, 310, 319, 321, 324, 325, 325, 339, 339, 341, 355, 367, 370, 386, 391], "ζ = 1": [87, 93, 97, 110, 111, 118, 119, 121, 123, 162, 163, 166, 166, 167, 179, 187, 217, 233, 241, 258, 279, 296, 300, 304, 304, 306, 307, 311, 316, 318, 320, 324, 331, 333, 335, 340, 346, 353, 356, 372, 376, 382]}, "(0, ζ, 0)": {"ζ = 0": [0, 0, 0, 100, 107, 116, 117, 118, 121, 123, 125, 133, 173, 186, 207, 214, 218, 231, 257, 263, 267, 280, 292, 294, 298, 300, 301, 308, 309, 311, 312, 319, 326, 336, 342, 348, 360, 361, 371, 371, 398, 406], "ζ = 1/2*": [69, 85, 94, 108, 109, 116, 117, 118, 133, 133, 137, 161, 161, 169, 191, 196, 208, 235, 238, 256, 273, 292, 296, 298, 300, 301, 304, 309, 318, 319, 319, 328, 332, 333, 345, 349, 349, 358, 358, 370, 389, 392], "ζ = 1": [87, 93, 97, 110, 111, 118, 119, 121, 123, 162, 163, 166, 166, 167, 179, 187, 217, 233, 241, 258, 279, 296, 300, 304, 304, 306, 307, 311, 316, 318, 320, 324, 331, 333, 335, 340, 346, 353, 356, 372, 376, 382]}, "(0, 0, ζ)": {"ζ = 0": [0, 0, 0, 100, 107, 116, 117, 118, 121, 123, 125, 131, 173, 190, 207, 214, 216, 231, 257, 263, 276, 280, 292, 294, 298, 300, 301, 304, 309, 312, 312, 319, 327, 335, 342, 348, 353, 362, 371, 371, 398, 406], "ζ = 1/2*": [60, 61, 94, 100, 106, 114, 115, 119, 125, 127, 136, 142, 176, 185, 195, 204, 217, 240, 247, 256, 287, 289, 292, 295, 297, 302, 304, 312, 312, 313, 316, 321, 326, 333, 341, 346, 350, 361, 362, 367, 388, 401], "ζ = 1": [87, 93, 97, 110, 111, 118, 119, 121, 123, 162, 163, 166, 166, 167, 179, 187, 217, 233, 241, 258, 279, 296, 300, 304, 304, 306, 307, 311, 316, 318, 320, 324, 331, 333, 335, 340, 346, 353, 356, 372, 376, 382]}}, "density_of_states": {"bin_width_cm-1": 25, "percent_of_modes": [0, 0, 2, 5, 12, 7, 6, 5, 4, 3, 4, 10, 17, 12, 7, 5, 0]}, "mean_frequency_cm-1": 245, "mean_frequency_by_element_cm-1": {"Cu": 129, "Rh": 210, "Ge": 180, "S": 299}, "debye_temperature_of_the_mean_frequency_K": 469, "widest_gap_cm-1": 0, "zero_point_energy_meV_per_atom": 45.5, "vibrational_free_energy_meV_per_atom": {"50 K": 45, "100 K": 43, "200 K": 31, "298 K": 10, "600 K": -96, "1000 K": -295}, "vibrational_entropy_J_per_K_mol_atoms": {"50 K": 1.5, "100 K": 6.3, "200 K": 16.8, "298 K": 25.0, "600 K": 41.3, "1000 K": 53.7}, "isochoric_heat_capacity_J_per_K_mol_atoms": {"50 K": 3.7, "100 K": 10.7, "200 K": 19.0, "298 K": 21.9, "600 K": 24.1, "1000 K": 24.6}, "isochoric_specific_heat_at_298_K_J_per_g_K": 0.418, "mean_on_site_force_constant_N_per_m": {"Cu": 71, "Rh": 309, "Ge": 165, "S": 178}, "rms_displacement_along_one_axis_at_298_K_Å": {"Cu": 0.096, "Rh": 0.059, "Ge": 0.076, "S": 0.07}, "rms_displacement_along_one_axis_at_0_K_Å": {"Cu": 0.048, "Rh": 0.031, "Ge": 0.04, "S": 0.045}, "rms_displacement_by_axis_at_298_K_Å": {"Cu": {"a": 0.094, "b": 0.097, "c": 0.096}, "Rh": {"a": 0.061, "b": 0.058, "c": 0.058}, "Ge": {"a": 0.074, "b": 0.085, "c": 0.07}, "S": {"a": 0.072, "b": 0.07, "c": 0.069}}}, "structure": {"cell": {"a": 6.99, "b": 7.059, "c": 9.795}, "sites": [["Cu", "4e", 0, 0.25, 0.6199], ["Rh", "4a", 0, 0, 0], ["Ge", "4c", 0.25, 0.25, 0.25], ["S", "8h", 0, 0.0109, 0.2413], ["S", "8i", 0.2271, 0.25, 0.0079]], "relaxed_in": "r²SCAN", "starting_structure": "a calculated one from the Alexandria database"}, "ground_state": {"method": "r²SCAN", "program": "dft", "energy_above_hull_meV_per_atom": 0, "magnetic_order": "none"}, "notes_on_the_results": {"notes": ["The optical frequencies at Γ are without the shift of the longitudinal modes, which takes none above the highest.", "The zone's boundary is listed only where a wave doubles the cell. The softest mode there has 45% of its kinetic energy on Ge, 27% on S, 16% on Cu and 13% on Rh, and moves the atoms mostly along a. Ge moves furthest.", "The spectrum has no gap wider than 6 cm⁻¹."]}, "run_times": {"this_property": ["r²SCAN single point (14 atoms, 6×6×6 k-mesh): 44 s on 4 vCPUs (AMD EPYC).", "r²SCAN single point, 65 runs: from 14 s (14 atoms, 6×6×6 k-mesh) to 63 s (28 atoms, 108 k-points) on 16 vCPUs, summing to 37 min.", "r²SCAN DFPT permittivity and Born charges with their ground state (14 atoms, 180 k-points, further k-points of its own for the field's response): 80 s on 16 vCPUs (AMD EPYC).", "phonopy, phonon spectrum and thermal properties from given force constants (14 atoms): 5 s on 4 vCPUs (AMD EPYC).", "phonopy, phonon density of states from given force constants (14 atoms): 3 s on 4 vCPUs (AMD EPYC).", "phonopy, phonon dispersion from given force constants (14 atoms): 2 s on 4 vCPUs (AMD EPYC).", "Together these used 10 vCPU-hours."]}}